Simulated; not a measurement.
{"formula": "Ag2BeSnSe4", "space_group": "I-4", "property": "vacancy", "of": {"defect": "Se vacancy", "charge": 0}, "method": {"name": "r²SCAN+rVV10 supercell, relaxed in a fixed cell", "program": "dft", "known_error": "In 25 pure metals the vacancy's energy was 0.3 eV from the measured one on average and up to 1.1 eV off, and five vacancies other than O's in compounds with a gap were 0.2 to 1.1 eV too low; no alloy or metallic compound was checked, and of magnetic compounds only two oxides, whose O vacancies were 0.3 and 0.9 eV too high."}, "notes": ["It is in a supercell of 64 atoms that repeats every 11.9 Å.", "In the compound the chemical potential of Se is at most its element's, and wherever it is lower, the vacancy costs less by as much.", "Only the neutral defect was calculated, though in a crystal with a gap a charged one may cost less.", "The values leave out spin–orbit coupling.", "The remaining notes are on the crystal's structure and ground state.", "r²SCAN+rVV10 puts Cu's and Ag's filled d levels too high, so such a compound's gap is typically 0.6 to 1.1 eV too narrow, and can close."], "values": {"formation_energy_with_its_atom_put_in_its_element_eV": 1.67, "the_same_with_no_atom_moved_eV": 3.04, "element_as": "trigonal Se (space group P3_121)", "change_of_net_moment_muB": 0.0}, "structure": {"cell": {"a": 5.965, "c": 10.844}, "sites": [["Ag", "2a", 0, 0, 0], ["Ag", "2c", 0, 0.5, 0.25], ["Be", "2b", 0, 0, 0.5], ["Sn", "2d", 0, 0.5, 0.75], ["Se", "8g", 0.2159, 0.227, 0.6127]], "relaxed_in": "r²SCAN+rVV10", "starting_structure": "a calculated one from the Alexandria database"}, "ground_state": {"method": "r²SCAN+rVV10", "program": "dft", "energy_above_hull_meV_per_atom": 15, "magnetic_order": "none"}, "notes_on_the_results": {"notes": ["Relaxing moves the nearest atoms: 1 Be by 0.65 Å outwards; 1 Sn by 0.49 Å inwards; 2 Ag by 0.73 Å inwards on average. The distances that shorten by 0.4 Å or more, to under 3.6 Å, are 1 Ag–Ag from 4.03 to 2.83 Å, 1 Ag–Sn from 4.03 to 2.89 Å, 1 Ag–Sn from 4.22 to 2.95 Å and 1 Ag–Be from 4.03 to 3.50 Å.", "The crystal's gap in r²SCAN+rVV10 is 0.87 eV, and the vacancy leaves no level deep in it, and no free electrons or holes. Its filled levels lie in the valence band or near it, so any electrons that it frees lie that low, which doesn't rule out a deep donor.", "A learned potential (PET-OMat) gave DFT its first guess. It also pushed the atoms around this vacancy to look for other minima, and the lowest that it reached in that way led DFT to a higher form. Also relaxed: the same site from a pushed guess, 0.22 eV higher (its largest move is Sn's 0.65 Å)."]}, "run_times": {"this_property": ["The learned potential PET-OMat, relaxations of a supercell with a vacancy (63 atoms, 1 defect position): 66 s on 16 vCPUs (AMD EPYC).", "r²SCAN+rVV10 relaxation in a fixed cell, 4 runs (2×2×2 k-mesh): from 59 s (64 atoms, 5 steps) to 2.8 min (63 atoms, 12 steps) on 16 vCPUs (AMD EPYC), summing to 6.2 min.", "r²SCAN+rVV10 single point, 9 runs: from 37 s (63 atoms, 2×2×2 k-mesh) to 98 s (64 atoms, 32 k-points) on 16 vCPUs (AMD EPYC), summing to 11 min.", "r²SCAN+rVV10 single point (8 atoms, 4×4×4 k-mesh): 8 s on 4 vCPUs (Intel Xeon).", "Together these used 5.0 vCPU-hours.", "Its runs, timed or not, include those on the perfect crystal, but not any shared ones behind its element's energy."]}}